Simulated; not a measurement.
{"formula": "SrFe2In9", "space_group": "P6/mmm", "property": "electric field gradients and quadrupole couplings", "method": {"name": "r²SCAN", "program": "dft", "known_error": "In our tests on 74 crystals, none a known magnet or with a U, 83 quadrupole couplings lay typically 10% from the measured ones, but small ones can be far off, and in four salts with nearly degenerate d orbitals Fe's Mössbauer splittings were mostly 1.6 to 3 times too large."}, "notes": ["The gradients are for atoms at rest. Vzz is the tensor's principal value of largest size. A coupling is the size of eQVzz/h, for the isotope's tabulated quadrupole moment Q (Stone, IAEA, INDC(NDS)-0833, 2021). A site's number counts its element's sites in the structure's order.", "Spin–orbit coupling is left out, which can move the gradients at and beside In. In our tests it moved some heavy elements' by next to nothing, and Bi's in Bi₂Se₃ by over half.", "The remaining notes are on the crystal's structure and ground state.", "r²SCAN puts the magnetic metals Cr, Fe and Co too low in energy beside many of their compounds, so one that has been made can seem unstable, most of all where that element is among its competing phases.", "r²SCAN can give a metal moments that are too large, or that the real one lacks, and can choose the wrong order."], "caution": "Some of these results are doubtful; see the notes after them.", "structure": {"cell": {"a": 8.919, "c": 4.177}, "sites": [["Sr", "1a", 0, 0, 0], ["Fe", "2c", "1/3", "2/3", 0], ["In", "3f", 0.5, 0, 0], ["In", "6m", 0.2053, 0.4106, 0.5]], "relaxed_in": "r²SCAN", "starting_structure": "a guess, made by putting other elements into a structure that a learned potential had relaxed, and scaling its cell"}, "values": {"sites": {"Sr": {"Vzz_1e21_V_per_m2": -1.13, "asymmetry": 0.15, "isotope": "87Sr", "quadrupole_coupling_size_MHz": 8.33, "highest_NQR_line_MHz": 1.39}, "Fe": {"Vzz_1e21_V_per_m2": 4.53, "asymmetry": 0.17}, "In1": {"Vzz_1e21_V_per_m2": -26.3, "asymmetry": 0.17, "Vzz_axis": "at right angles to c (towards a neighbouring Fe)", "isotope": "115In", "quadrupole_coupling_size_MHz": 491, "highest_NQR_line_MHz": 81.6}, "In2": {"Vzz_1e21_V_per_m2": 4.97, "asymmetry": 0.25, "Vzz_axis": "at right angles to c", "isotope": "115In", "quadrupole_coupling_size_MHz": 92.8, "highest_NQR_line_MHz": 15.4}}}, "ground_state": {"method": "r²SCAN", "program": "dft", "energy_above_hull_meV_per_atom": 95, "magnetic_order": "antiferromagnetic"}, "notes_on_the_results": {"notes": ["By Löwdin's projections, In1's p orbital along the axis of Vzz holds 0.89 electrons, and the two across it 0.60 each on average; In2's p orbital along the axis of Vzz holds 0.63 electrons, and the two across it 0.72 each on average. These counts move charge from anions to cations, so they compare only between sites with like neighbours, and to about 0.03 electron. In our tests such counts followed large changes of a gradient, but not always those of about 10%.", "At Sr and Fe, a coarser mesh of k-points may change the gradient by up to a quarter, or by 0.04 × 10²¹ V/m² where it is small.", "The gradients are those of the magnetic state, whose order, uneven filling of the orbitals or slight distortion can give a site a gradient or an asymmetry that the structure's symmetry forbids. Where it makes a site's atoms differ, the largest is given. Vzz runs from −26.3 to −24.7 at In1 and from +4.06 to +4.97 at In2. An NQR line leaves out the hyperfine field of that order, which would split it."]}, "run_times": {"this_property": ["r²SCAN single point with electric field gradients, 2 runs (24 atoms, spin-polarised): 50 s (180 k-points) and 73 s (330 k-points) on 16 vCPUs (AMD EPYC).", "r²SCAN single point (24 atoms, 180 k-points, spin-polarised): 87 s on 16 vCPUs (AMD EPYC).", "Together these used 56 vCPU-minutes."]}}